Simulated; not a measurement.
{"formula": "Ga2AsP", "space_group": "I-42d", "property": "second-order optical susceptibility", "method": {"name": "r²SCAN perturbation theory to third order, for the electrons at low frequency with the ions held", "program": "The DFT code, with our own scripts for the figures over directions", "known_error": "In our tests on 17 crystals with gaps over 1.5 eV in r²SCAN, a main entry was typically 15% from the one measured with infrared light and at worst 3 times it, in NaNO₂, and small entries were far rougher."}, "notes": ["The response has local fields but no excitons, and keeps r²SCAN's own gap, which is about 1.6 eV on its k-mesh, though a mesh can miss the band edges.", "d is half of χ⁽²⁾, in Voigt's notation with x, y and z along a, b and c. Symmetry, and Kleinman's at low frequency, gives the entries that aren't listed, and all change sign in the inverted crystal.", "A powder's d is Kurtz and Perry's root mean square over orientations, which ignores phase matching. The largest d is a size, without its sign.", "A direction in square brackets is a lattice vector's.", "The remaining notes are on the crystal's structure and ground state.", "The gap in r²SCAN is typically 20 to 30% too narrow, by our tests."], "values": {"powder_d_pm_per_V": 53.3, "largest_d_with_pump_and_harmonic_polarised_alike_pm_per_V": 72.9, "light_polarised_for_that_d": "along [221]", "d_pm_per_V": {"d14": -63.1}, "refractive_indices_for_light_polarised": {"across c": 3.218, "along c": 3.213}, "miller_ratio_pm_per_V": 0.065}, "structure": {"cell": {"a": 5.558, "c": 11.104}, "sites": [["Ga", "8d", 0.2621, 0.25, 0.125], ["As", "4a", 0, 0, 0], ["P", "4b", 0, 0, 0.5]], "relaxed_in": "r²SCAN", "starting_structure": "a calculated one from the Alexandria database"}, "ground_state": {"method": "r²SCAN", "program": "dft", "energy_above_hull_meV_per_atom": 3, "magnetic_order": "none"}, "notes_on_the_results": {"notes": ["Miller's ratio is the powder's d over the cube of the mean linear susceptibility. The run bounds its own numerical error at 0.05 pm/V in an entry of d.", "The remaining notes are on the crystal's structure and ground state.", "An estimate puts this formula's other structure higher. It rests on a stored DFT result in the DFT code's r²SCAN+rVV10, shifted by a fit to the scale of the DFT code's r²SCAN. Only the shift depends on a structure that a learned potential relaxed."]}, "run_times": {"this_property": ["r²SCAN DFPT Raman tensors and χ⁽²⁾ with their ground state (8 atoms, 4×4×4 k-mesh, 11×11×11 k-mesh for the density and further k-points of its own for the field's response): 3.9 min on 16 vCPUs (AMD EPYC)."]}}